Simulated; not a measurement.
{"formula": "Si3N4", "space_group": "P31c", "property": "shifts of the vibrations at Γ with pressure", "method": {"name": "harmonic modes at Γ, from force constants by perturbation theory in r²SCAN, in cells with 2% less and more volume, with the shape and atoms relaxed", "program": "The DFT code, with our own scripts for the modes and their slopes", "known_error": "In our tests on 14 insulators without moments, half of 62 measured slopes, all under 10 cm⁻¹ per GPa, were met within 0.4, and nine in ten within 1.1."}, "notes": ["A Grüneisen parameter is −d ln ν/d ln V, and a slope is that times the frequency over the bulk modulus, both at zero pressure and 0 K.", "Polar modes are taken at their transverse frequencies.", "In our tests, two codes' Grüneisen parameters differed by up to 0.15 for lines above 170 cm⁻¹, and mostly by up to 0.4 for those from 90 to 150, and none under 90 was compared.", "The remaining notes are on the crystal's structure and ground state.", "The gap in r²SCAN is typically 20 to 30% too narrow, by our tests."], "values": {"highest_mode_slope_cm-1_per_GPa": 4.6, "highest_mode_gruneisen_parameter": 1.07, "least_gruneisen_parameter_of_modes_from_50_cm-1": -0.67, "modes": [{"frequency_cm-1": 203, "symmetry": "E", "allowed_in": "Raman and infrared", "gruneisen_parameter": -0.67, "slope_cm-1_per_GPa": -0.6, "kinetic_energy_and_motion": "Si 55%, N 45%"}, {"frequency_cm-1": 509, "symmetry": "A1", "allowed_in": "Raman and infrared", "gruneisen_parameter": 0.29, "slope_cm-1_per_GPa": 0.6, "kinetic_energy_and_motion": "N 75%, Si 25%"}, {"frequency_cm-1": 565, "symmetry": "A1", "allowed_in": "Raman and infrared", "gruneisen_parameter": 0.79, "slope_cm-1_per_GPa": 1.9, "kinetic_energy_and_motion": "Si 78%, N 22%"}, {"frequency_cm-1": 671, "symmetry": "A1", "allowed_in": "Raman and infrared", "gruneisen_parameter": 1.09, "slope_cm-1_per_GPa": 3.1, "kinetic_energy_and_motion": "Si 93%"}, {"frequency_cm-1": 688, "symmetry": "A1", "allowed_in": "Raman and infrared", "gruneisen_parameter": 0.93, "slope_cm-1_per_GPa": 2.7, "kinetic_energy_and_motion": "Si 85%"}, {"frequency_cm-1": 851, "symmetry": "A1", "allowed_in": "Raman and infrared", "gruneisen_parameter": 1.44, "slope_cm-1_per_GPa": 5.1, "kinetic_energy_and_motion": "N 73%, Si 27%; stretches Si–N"}, {"frequency_cm-1": 894, "symmetry": "A1", "allowed_in": "Raman and infrared", "gruneisen_parameter": 1.5, "slope_cm-1_per_GPa": 5.6, "kinetic_energy_and_motion": "N 73%, Si 27%; stretches Si–N"}, {"frequency_cm-1": 945, "symmetry": "A1", "allowed_in": "Raman and infrared", "gruneisen_parameter": 1.5, "slope_cm-1_per_GPa": 5.9, "kinetic_energy_and_motion": "N 82%, Si 18%; stretches Si–N"}, {"frequency_cm-1": 1024, "symmetry": "A1", "allowed_in": "Raman and infrared", "gruneisen_parameter": 1.09, "slope_cm-1_per_GPa": 4.6, "kinetic_energy_and_motion": "N 76%, Si 24%; stretches Si–N"}, {"frequency_cm-1": 1037, "symmetry": "E", "allowed_in": "Raman and infrared", "gruneisen_parameter": 1.07, "slope_cm-1_per_GPa": 4.6, "kinetic_energy_and_motion": "N 82%, Si 18%; stretches Si–N"}], "other_modes_as_cm-1_and_gruneisen_parameter": [[234, -0.42], [235, -0.39], [262, -0.13], [272, -0.27], [284, -0.03], [303, -0.63], [305, 0.05], [308, -0.05], [351, 0.22], [358, 0.03], [371, -0.21], [375, -0.02], [379, 0.13], [405, 0.12], [410, -0.17], [431, 0.02], [441, 0.28], [456, 0.39], [463, 0.11], [491, 0.34], [518, 0.79], [543, 0.8], [571, 0.68], [602, 0.81]], "bulk_modulus_GPa": 240, "percent_change_of_axes_for_1_percent_of_volume": {"a": 0.34, "c": 0.32}}, "measured": ["Measured: bulk modulus 248 GPa (α, polycrystal)."], "structure": {"cell": {"a": 7.752, "c": 5.619}, "sites": [["Si", "6c", 0.082, 0.5125, 0], ["Si", "6c", 0.0863, 0.8328, 0.2922], ["N", "2a", 0, 0, 0.2928], ["N", "2b", "1/3", "2/3", 0.9445], ["N", "6c", 0.0034, 0.6852, 0.0386], ["N", "6c", 0.0455, 0.3902, 0.2727]], "relaxed_in": "r²SCAN", "starting_structure": "a calculated one from the Materials Project"}, "ground_state": {"method": "r²SCAN", "program": "dft", "energy_above_hull_meV_per_atom": 0, "magnetic_order": "none"}, "notes_on_the_results": {"notes": ["20 more frequencies, from 625 to 1031 cm⁻¹, aren't listed.", "A separate calculation of its harmonic spectrum, by frozen waves, found no imaginary mode at its own wavevectors."]}, "run_times": {"this_property": ["r²SCAN relaxation in a fixed cell, 5 runs (28 atoms, 175 k-points): from 20 s (1 step) to 59 s (5 steps) on 16 vCPUs, summing to 2.6 min.", "r²SCAN DFPT Γ-point phonons with their ground state, 3 runs (28 atoms, 36 k-points): 2.5 to 6.5 min each on 16 vCPUs, summing to 15 min.", "Together these used 4.8 vCPU-hours."]}}